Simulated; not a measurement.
{"subject": "A step of wet etching: the Si–C bond of SiF₃–CF₃, attacked in water by F⁻, with 3 further water molecules", "context": "The cluster is a free molecule that stands for one site of a low-k film, as made or after a plasma, with no lattice to hold it. The etchant is met in ammonium fluoride and buffered HF. Clusters and etchants are crossed systematically, so this needn't be a workable etch, and one step's rate isn't a film's etch rate.", "cluster_smiles": "F[Si:1](F)(F)[C:2](F)(F)F", "etchant_smiles": "[F-:3]", "numbered_atoms": "1 is the centre, 2 leaves it, and 3 or an atom like it attacks. Protons on N, O, S and halogens are free to move, so the names are of the starting forms.", "total_charge": -1, "method": {"search": "A learned potential (OrbMol-v2), with a correction for the solvent that we fitted to DFT, searched at random for the complexes, intermediates and saddles, with protons passing directly or by way of the other molecules. It kept only paths on which the named etchant breaks the named bond, though a water may bind the centre too, and which leave the cluster's other bonds whole. So an attack by another of the molecules, on another bond or on a capping group may be faster. Most of that search ran on a quicker network that we taught to copy the potential, which then refined the lowest. All structures are closed shells, so no path by way of radicals, or of the solid's own electrons and holes, was searched.", "structures_and_vibrations": "B3LYP-D4 in PySCF, in a C-PCM continuum of water with SMD's radii (but at least 2 Å for metals), then converged the lowest candidates, followed each saddle downhill to both its ends by relaxations in short steps, and gave the vibrations, by differences of its forces. Its basis is def2-SVP on H to F, and def2-TZVP on heavier atoms without the main groups' f functions, with diffuse functions on N, chalcogens and halogens. Every structure, vibration and energy here is from DFT or beyond. ", "energies": "Final energies are single points by PySCF, in the def2-TZVPD basis with density fitting, in SMD's continuum of water at 25 °C, with SMD18's radii for Br and I and at least 2 Å for each metal. Elements past Kr have def2's scalar-relativistic core potentials, and there is no other relativity, no spin–orbit coupling and no counterpoise correction. The second continuum is C-PCM, with 1.2 times the van der Waals radii (1.32 Å for H, and at least 2.4 Å for metals) and no surface tensions. The values in a vacuum are on the same structures. There most ions with two or more negative charges don't bind their last electrons, which only the basis holds in. CCSD(T) is a composite estimate of its basis limit in a vacuum, with ωB97M-V's solvation energy added: Hartree–Fock in quadruple zeta, MP2's correlation extrapolated from triple and quadruple zeta (both by PySCF), and Psi4's DLPNO-CCSD(T) less its local MP2 in triple zeta, with its normal cut-offs, but for a tight one on pairs and looser ones on triples. The bases are jun-cc-pV(n+d)Z for H, B to F and Al to Cl, cc-pwCVnZ for the d block, and aug-cc-pwCVnZ less its highest diffuse shell for the heavier p block, with core potentials from Cu on. The d block's outer cores and the heavier p block's d shells are correlated, and other cores are frozen. On 14 small reactions of ours, the local approximation was 0.014 eV (0.6% of their mean size) from canonical CCSD(T) on average, and at most 0.04 eV (3%), and bound every complex a little too weakly. ωB97M-V was repeated in def2-QZVPPD, as a check of the basis. Psi4 repeated ωB97M-V as a second code, with PCMSolver's IEF-PCM on the same spheres, in the median of five tilings. It began from PySCF's orbitals in a small basis, and took from PySCF SMD's surface tensions and any core potentials' integrals.", "charges_and_bond_orders": "Charges, Wiberg's bond orders (both in intrinsic atomic orbitals) and frontier levels are ωB97M-V's in SMD. Atoms are numbered by their lines in that point's own structure, and angles are in degrees.", "free_energies": "A free energy adds to each method's energy the zero-point and thermal terms of a rigid rotor and harmonic oscillator, with Grimme's free-rotor entropy for soft modes, at 1 mol/L. Each state is the lowest arrangement that was found for it, with no symmetry number or entropy of conformers, so values are for one bond. Changes of conformer and of hydrogen bonds, the moves of protons away from an intermediate's centre or within the reactants' and products' complexes, and a metal's uptake of water are all taken to be fast.", "barriers_and_rates": "The barrier is the largest rise in free energy along the path, from the separate reactants, their complex, or any intermediate that is reached before that rise's top. B3LYP-D4, with estimated thermal terms, judges which minima off the path are so reached. But where such a minimum seemed deep enough to raise the barrier, and its way in lay within about 30 kJ/mol of that top, ωB97M-V at 25 °C settles it for all methods. Every method's barrier is along the path that is lowest by ωB97M-V, which needn't be its own lowest. Rates are Eyring's, with no tunnelling or recrossing. The continuum is that of pure water at 25 °C at every temperature, which is a rough stand-in for a hot or concentrated bath, and its own entropy is counted in the energy. Bringing molecules together costs a gas's entropy here, so a barrier from the separate reactants probably grows too fast with temperature, by roughly 15 kJ/mol in 100 K, and these rates give no reliable activation energy."}, "known_errors": "These calculations missed their check against measurements, in every method. On 31 measured rates of molecules in water, ωB97M-V's barriers are 13 kJ/mol (17%) off on average, which is over a hundredfold in rate. It orders 49 of 53 clearly different pairs of molecules' rates rightly, but its differences are about as far off as the measured ones are large. Against 19 etch rates of Si, Ge and their compounds, each taken as one site's barrier, it's 27 kJ/mol (30%) off, and orders only 16 of 21 clear pairs rightly, so it doesn't predict selectivities. Its 22 activation energies are 30 kJ/mol (51%) too low on average. No molecule tested an oxidation, fluoride's attack on Si, or any bond of Si or Ge but Si–O, and nothing tested HfO₂, ZrO₂, a low-k film or any III–V compound but AlN. In our own tests, three new searches in place of the one, with an earlier and less thorough way of following them up, moved 102 barriers by 4 kJ/mol (6%) on average, 13 of them by over 10, and by at most 26. Converging and vibrating the structures again in a triple-zeta basis on every atom moved 21 smaller cases' barriers by 1.2 kJ/mol (1.4%) on average, and by at most 4. The forces leave out the grid's response. Adding it, on a finer grid, moved 34 structures' free energies by 0.3 kJ/mol on average (0.4% of a typical barrier), and by at most 3.", "separate_reactants": {"about": "The zero of every level is the cluster alone at 1 mol/L, and the etchant together with its waters at 1 mol/L, each in the continuum.", "cluster": {"centre": "Si5", "centre's_charge": 2.01, "centre's_neighbours": [{"atoms": "Si5–C2", "group": "C(F)(F)(F), which leaves", "length_ang": 1.914, "bond_order": 0.72, "charge": 0.57}, {"atoms": "Si5–F6", "group": "F", "length_ang": 1.575, "bond_order": 0.68, "charge": -0.55, "hydrogen_bonds_accepted": 0, "angle_from_the_leaving_atom": 109}, {"atoms": "Si5–F7", "group": "F", "length_ang": 1.575, "bond_order": 0.68, "charge": -0.55, "hydrogen_bonds_accepted": 0, "angle_from_the_leaving_atom": 109}, {"atoms": "Si5–F8", "group": "F", "length_ang": 1.576, "bond_order": 0.68, "charge": -0.55, "hydrogen_bonds_accepted": 0, "angle_from_the_leaving_atom": 109}], "highest_filled_eV": -12.898, "lowest_empty_eV": 0.745}, "etchant_with_its_waters": {"molecules": "F⁻ + 3 H₂O", "highest_filled_eV": -11.043, "imaginary_modes_counted_as_real_per_cm": ["44i"]}}, "mechanism": "associative: the centre takes a new group, and the bond breaks afterwards", "lowest_path_found": [{"point": "held point 1", "what": "No lower saddle was found for this part, in which Si2–F9 forms. In its place this is the structure relaxed with Si2–F9 held apart, from which DFT falls to the bonded side when it's let go.", "force_left_on_that_bond_eV_per_ang": 0.13, "free_energy_at_25_C_kJ_per_mol": {"ωB97M-V": 31.1, "PBE0-D3(BJ)": 33.5, "r²SCAN-D4": 28.0, "LC-ωPBE-D3(BJ)": 33.4, "ωB97M-V in C-PCM": 37.6}, "energy_without_thermal_terms_by_ωB97M-V_kJ_per_mol": -24.2, "centre": "Si2", "centre's_charge": 1.98, "centre's_neighbours": [{"atoms": "Si2–C5", "group": "C(F)(F)(F), which leaves", "length_ang": 1.915, "bond_order": 0.71, "charge": 0.57}, {"atoms": "Si2–F1", "group": "F", "length_ang": 1.574, "bond_order": 0.68, "charge": -0.55, "hydrogen_bonds_accepted": 0, "angle_from_the_leaving_atom": 108}, {"atoms": "Si2–F3", "group": "F", "length_ang": 1.574, "bond_order": 0.68, "charge": -0.55, "hydrogen_bonds_accepted": 0, "angle_from_the_leaving_atom": 108}, {"atoms": "Si2–F4", "group": "F", "length_ang": 1.574, "bond_order": 0.68, "charge": -0.55, "hydrogen_bonds_accepted": 0, "angle_from_the_leaving_atom": 108}, {"atoms": "Si2–F9", "group": "F", "length_ang": 3.276, "bond_order": 0.03, "charge": -0.69, "hydrogen_bonds_accepted": 3, "angle_from_the_leaving_atom": 179}]}, {"point": "intermediate 1", "what": "an adduct", "molecules": "SiCF₇⁻ + 3 H₂O", "free_energy_at_25_C_kJ_per_mol": {"ωB97M-V": -86.6, "PBE0-D3(BJ)": -76.1, "r²SCAN-D4": -84.2, "LC-ωPBE-D3(BJ)": -77.6, "ωB97M-V in C-PCM": -87.4}, "energy_without_thermal_terms_by_ωB97M-V_kJ_per_mol": -153.7, "centre": "Si2", "centre's_charge": 1.94, "centre's_neighbours": [{"atoms": "Si2–C5", "group": "C(F)(F)(F), which leaves", "length_ang": 1.971, "bond_order": 0.63, "charge": 0.54}, {"atoms": "Si2–F1", "group": "F", "length_ang": 1.631, "bond_order": 0.59, "charge": -0.6, "hydrogen_bonds_accepted": 0, "angle_from_the_leaving_atom": 90}, {"atoms": "Si2–F3", "group": "F", "length_ang": 1.679, "bond_order": 0.54, "charge": -0.6, "hydrogen_bonds_accepted": 1, "angle_from_the_leaving_atom": 179}, {"atoms": "Si2–F4", "group": "F", "length_ang": 1.637, "bond_order": 0.58, "charge": -0.59, "hydrogen_bonds_accepted": 0, "angle_from_the_leaving_atom": 89}, {"atoms": "Si2–F9", "group": "F", "length_ang": 1.639, "bond_order": 0.57, "charge": -0.59, "hydrogen_bonds_accepted": 1, "angle_from_the_leaving_atom": 89}]}, {"point": "saddle 1", "what": "Between the two ends of its descents, Si2–O12 forms.", "unstable_mode_per_cm": "74i", "that_mode_mostly_changes": ["Si2–O12"], "free_energy_at_25_C_kJ_per_mol": {"ωB97M-V": -74.7, "PBE0-D3(BJ)": -60.9, "r²SCAN-D4": -72.0, "LC-ωPBE-D3(BJ)": -63.7, "ωB97M-V in C-PCM": -77.5}, "energy_without_thermal_terms_by_ωB97M-V_kJ_per_mol": -145.3, "centre": "Si2", "centre's_charge": 1.93, "centre's_neighbours": [{"atoms": "Si2–C5", "group": "C(F)(F)(F), which leaves", "length_ang": 1.976, "bond_order": 0.63, "charge": 0.54}, {"atoms": "Si2–F1", "group": "F", "length_ang": 1.63, "bond_order": 0.58, "charge": -0.6, "hydrogen_bonds_accepted": 0, "angle_from_the_leaving_atom": 93}, {"atoms": "Si2–F3", "group": "F", "length_ang": 1.643, "bond_order": 0.57, "charge": -0.6, "hydrogen_bonds_accepted": 0, "angle_from_the_leaving_atom": 88}, {"atoms": "Si2–F4", "group": "F", "length_ang": 1.68, "bond_order": 0.54, "charge": -0.6, "hydrogen_bonds_accepted": 1, "angle_from_the_leaving_atom": 173}, {"atoms": "Si2–F9", "group": "F", "length_ang": 1.642, "bond_order": 0.57, "charge": -0.6, "hydrogen_bonds_accepted": 0, "angle_from_the_leaving_atom": 89}, {"atoms": "Si2–O12", "group": "OH₂", "length_ang": 3.131, "bond_order": 0.05, "charge": -0.82, "hydrogen_bonds_accepted": 0, "angle_from_the_leaving_atom": 93}]}, {"point": "intermediate 2", "what": "an adduct", "molecules": "SiCH₂OF₇⁻ + 2 H₂O", "free_energy_at_25_C_kJ_per_mol": {"ωB97M-V": -101.8, "PBE0-D3(BJ)": -85.2, "r²SCAN-D4": -99.8, "LC-ωPBE-D3(BJ)": -91.9, "ωB97M-V in C-PCM": -103.9}, "energy_without_thermal_terms_by_ωB97M-V_kJ_per_mol": -182.8, "centre": "Si2", "centre's_charge": 1.86, "centre's_neighbours": [{"atoms": "Si2–C5", "group": "C(F)(F)(F), which leaves", "length_ang": 2.002, "bond_order": 0.6, "charge": 0.54}, {"atoms": "Si2–F1", "group": "F", "length_ang": 1.69, "bond_order": 0.5, "charge": -0.65, "hydrogen_bonds_accepted": 0, "angle_from_the_leaving_atom": 89}, {"atoms": "Si2–F3", "group": "F", "length_ang": 1.684, "bond_order": 0.5, "charge": -0.65, "hydrogen_bonds_accepted": 0, "angle_from_the_leaving_atom": 91}, {"atoms": "Si2–F4", "group": "F", "length_ang": 1.711, "bond_order": 0.5, "charge": -0.61, "hydrogen_bonds_accepted": 1, "angle_from_the_leaving_atom": 174}, {"atoms": "Si2–F9", "group": "F", "length_ang": 1.677, "bond_order": 0.53, "charge": -0.64, "hydrogen_bonds_accepted": 0, "angle_from_the_leaving_atom": 93}, {"atoms": "Si2–O10", "group": "OH₂", "length_ang": 1.914, "bond_order": 0.37, "charge": -0.7, "hydrogen_bonds_accepted": 0, "angle_from_the_leaving_atom": 86}], "imaginary_modes_counted_as_real_per_cm": ["17i"]}, {"point": "saddle 2", "what": "Between the two ends of its descents, Si2–C5 breaks and H13 moves from O10 to C5.", "unstable_mode_per_cm": "303i", "that_mode_mostly_changes": ["C5–H13"], "free_energy_at_25_C_kJ_per_mol": {"ωB97M-V": 15.3, "PBE0-D3(BJ)": 29.0, "r²SCAN-D4": 13.8, "LC-ωPBE-D3(BJ)": 31.4, "ωB97M-V in C-PCM": 10.4}, "energy_without_thermal_terms_by_ωB97M-V_kJ_per_mol": -53.5, "centre": "Si2", "centre's_charge": 2.03, "centre's_neighbours": [{"atoms": "Si2–C5", "group": "C(F)(F)(F), which leaves", "length_ang": 2.836, "bond_order": 0.14, "charge": 0.42}, {"atoms": "Si2–F1", "group": "F", "length_ang": 1.622, "bond_order": 0.6, "charge": -0.6, "hydrogen_bonds_accepted": 0, "angle_from_the_leaving_atom": 170}, {"atoms": "Si2–F3", "group": "F", "length_ang": 1.646, "bond_order": 0.59, "charge": -0.6, "hydrogen_bonds_accepted": 0, "angle_from_the_leaving_atom": 86}, {"atoms": "Si2–F4", "group": "F", "length_ang": 1.652, "bond_order": 0.56, "charge": -0.62, "hydrogen_bonds_accepted": 0, "angle_from_the_leaving_atom": 82}, {"atoms": "Si2–F9", "group": "F", "length_ang": 1.673, "bond_order": 0.53, "charge": -0.6, "hydrogen_bonds_accepted": 1, "angle_from_the_leaving_atom": 83}, {"atoms": "Si2–O10", "group": "OH₂", "length_ang": 1.8, "bond_order": 0.47, "charge": -0.74, "hydrogen_bonds_accepted": 0, "angle_from_the_leaving_atom": 69}], "other_changing_bonds": [{"atoms": "C5–H13", "length_ang": 1.797, "bond_order": 0.18}, {"atoms": "O10–H13", "length_ang": 1.032, "bond_order": 0.62}]}, {"point": "the products' complex", "molecules": "SiHOF₄⁻ + CHF₃ + 2 H₂O", "free_energy_at_25_C_kJ_per_mol": {"ωB97M-V": -181.4, "PBE0-D3(BJ)": -169.8, "r²SCAN-D4": -179.4, "LC-ωPBE-D3(BJ)": -172.9, "ωB97M-V in C-PCM": -184.1}, "energy_without_thermal_terms_by_ωB97M-V_kJ_per_mol": -257.7, "centre": "Si2", "centre's_charge": 2.04, "centre's_neighbours": [{"atoms": "Si2–C5", "group": "CH(F)(F)(F), which leaves", "length_ang": 4.045, "bond_order": 0, "charge": 0.83}, {"atoms": "Si2–F1", "group": "F", "length_ang": 1.64, "bond_order": 0.59, "charge": -0.61, "hydrogen_bonds_accepted": 0}, {"atoms": "Si2–F3", "group": "F", "length_ang": 1.64, "bond_order": 0.58, "charge": -0.61, "hydrogen_bonds_accepted": 0}, {"atoms": "Si2–F4", "group": "F", "length_ang": 1.687, "bond_order": 0.52, "charge": -0.65, "hydrogen_bonds_accepted": 0}, {"atoms": "Si2–F9", "group": "F", "length_ang": 1.731, "bond_order": 0.48, "charge": -0.62, "hydrogen_bonds_accepted": 1}, {"atoms": "Si2–O11", "group": "OH", "length_ang": 1.643, "bond_order": 0.76, "charge": -0.95, "hydrogen_bonds_accepted": 0}]}], "barrier": {"at_25_C_kJ_per_mol": {"ωB97M-V": 117.2, "PBE0-D3(BJ)": 114.3, "r²SCAN-D4": 113.5, "LC-ωPBE-D3(BJ)": 123.3, "ωB97M-V in C-PCM": 114.3}, "range_over_the_methods_kJ_per_mol": 9.8, "that_range_as_percent_of_ωB97M-V's_barrier": 8, "by_ωB97M-V_it_runs": "from intermediate 2 to saddle 2", "its_parts_by_ωB97M-V_kJ_per_mol": {"energy_in_a_vacuum": 111.0, "the_continuum": 18.3, "zero_point_energy": -9.6, "thermal_enthalpy": 0.5, "minus_T_times_entropy": -3.0}, "the_same_rise_by_the_structures'_B3LYP-D4_kJ_per_mol": 121.9, "the_same_rise_in_repeats_kJ_per_mol": {"ωB97M-V/def2-QZVPPD": 115.4, "ωB97M-V by Psi4": 117.2}}, "rates": [{"celsius": 25, "barrier_by_ωB97M-V_kJ_per_mol": 117.2, "log10_of_the_rate_per_second_with_1_mol_per_L_of_etchant": {"ωB97M-V": -7.7, "PBE0-D3(BJ)": -7.2, "r²SCAN-D4": -7.1, "LC-ωPBE-D3(BJ)": -8.8, "ωB97M-V in C-PCM": -7.2}}, {"celsius": 80, "barrier_by_ωB97M-V_kJ_per_mol": 117.0, "log10_of_the_rate_per_second_with_1_mol_per_L_of_etchant": {"ωB97M-V": -4.4, "PBE0-D3(BJ)": -4.0, "r²SCAN-D4": -3.9, "LC-ωPBE-D3(BJ)": -5.3, "ωB97M-V in C-PCM": -4.0}}], "no_reactants'_complex": "By ωB97M-V at 25 °C, the lowest that was found lies above both the separate reactants and a saddle or held point that leads on from it, so it's left out, and the path starts from the separate reactants.", "net_reaction": {"about": "That bond's reaction with the neutral reagent, between separate molecules in the continuum with no explicit water, each at 1 mol/L but for water, which is pure. Against eight measured equilibria, ωB97M-V's net reactions are 28 kJ/mol (109%) too favourable for the four in which HF replaces a borate's OH, and 6 (47%) off on average for the rest. Against the NBS tables (Wagman et al., J. Phys. Chem. Ref. Data 11, Suppl. 2, 1982), ωB97M-V in SMD hydrates a lone HF 14 kJ/mol (43%) too weakly, and a water 4 kJ/mol (16%) too strongly, which by itself makes the side with HF too high.", "smiles": "F + FC(F)(F)[Si](F)(F)F >> FC(F)F + F[Si](F)(F)F", "free_energy_at_25_C_kJ_per_mol": {"ωB97M-V": -180.6, "PBE0-D3(BJ)": -177.1, "r²SCAN-D4": -184.0, "LC-ωPBE-D3(BJ)": -177.4, "CCSD(T)": -187.6, "ωB97M-V in C-PCM": -180.6}, "energy_without_thermal_terms_by_ωB97M-V_kJ_per_mol": -179.9}, "other_saddles_or_held_points": {"about": "These are the structures' own B3LYP-D4 energies, with no thermal terms, above the separate reactants. None is on the paths above.", "list": [{"between": ["intermediate 2", "an adduct"], "is_a_saddle": true, "energy_kJ_per_mol": -116.3, "changing_bonds_ang": ["O–H 1.07", "O–H 2.22", "O–H 1.43"]}, {"between": ["the products' complex", "an intermediate with the bond broken and a new group on the centre"], "is_a_saddle": true, "energy_kJ_per_mol": -35.1, "changing_bonds_ang": ["C–H 2.80", "O–H 1.55", "O–H 1.03"]}, {"between": ["intermediate 2", "an intermediate with the bond broken and a new group on the centre"], "is_a_saddle": true, "energy_kJ_per_mol": -31.4, "changing_bonds_ang": ["Si–C 3.67"]}, {"between": ["intermediate 2", "an intermediate with the bond broken and a new group on the centre"], "is_a_saddle": true, "energy_kJ_per_mol": -30.7, "changing_bonds_ang": ["Si–C 3.46", "O–H 1.50", "O–H 1.04"]}, {"between": ["the products' complex", "an intermediate with the bond broken and a new group on the centre"], "is_a_saddle": true, "energy_kJ_per_mol": -29.3, "changing_bonds_ang": ["C–H 1.45", "O–H 1.18"]}, {"between": ["the products' complex", "an adduct"], "is_a_saddle": true, "energy_kJ_per_mol": -16.4, "changing_bonds_ang": ["Si–C 3.38"]}, {"between": ["an intermediate with the bond broken and a new group on the centre", "an intermediate with the bond broken and a new group on the centre"], "is_a_saddle": true, "energy_kJ_per_mol": -9.8, "changing_bonds_ang": ["Si–O 3.30", "O–H 1.42", "O–H 1.06"]}]}, "starts_in_the_search": 6563, "series": ["SiF₃ bound to an organic group, in which what changes is the group that leaves", "SiF₃–CF₃ with each etchant"], "structures_ang": {"the separate cluster": ["F -0.394 -0.117 -1.881", "C 0.324 -0.455 -0.791", "F 0.248 -1.794 -0.653", "F 1.613 -0.145 -1.042", "Si -0.317 0.445 0.772", "F -0.118 1.998 0.601", "F 0.491 -0.057 2.028", "F -1.848 0.126 0.965"], "held point 1": ["F -1.430 0.065 0.684", "Si -0.761 0.650 -0.615", "F -0.317 -0.503 -1.590", "F 0.452 1.586 -0.252", "C -2.070 1.713 -1.522", "F -2.480 2.750 -0.761", "F -3.164 0.988 -1.839", "F -1.581 2.226 -2.672", "F 1.457 -1.185 0.949", "O -0.222 -3.137 0.645", "O 3.068 -0.550 -0.981", "O 1.110 0.443 2.938", "H -1.105 -2.741 0.676", "H 0.406 -2.371 0.763", "H 2.805 0.335 -1.274", "H 2.436 -0.772 -0.241", "H 1.222 -0.182 2.167", "H 0.173 0.687 2.923"], "intermediate 1": ["F 2.718 0.838 -1.326", "Si 1.351 0.411 -0.546", "F 0.458 0.630 -1.951", "F 0.452 1.548 0.215", "C 2.380 0.150 1.115", "F 3.347 -0.812 1.011", "F 3.037 1.275 1.533", "F 1.609 -0.230 2.179", "F 0.914 -1.168 -0.505", "O -1.337 -2.097 1.221", "O -2.334 0.519 -1.964", "O -2.353 0.465 0.809", "H -1.723 -1.197 1.106", "H -0.521 -2.061 0.698", "H -2.623 -0.324 -2.347", "H -1.364 0.525 -2.078", "H -2.415 0.487 -0.176", "H -1.598 1.042 1.006"], "saddle 1": ["F -2.455 0.569 1.575", "Si -1.419 -0.066 0.489", "F -1.698 -1.674 0.302", "F -0.252 -0.427 1.642", "C -2.650 0.261 -1.021", "F -2.190 -0.184 -2.230", "F -2.937 1.585 -1.215", "F -3.869 -0.341 -0.861", "F -0.438 1.107 -0.110", "O 2.928 0.254 -0.689", "O 2.200 0.835 1.903", "O 0.750 -1.347 -1.371", "H 2.901 1.086 -1.186", "H 2.728 0.510 0.245", "H 2.721 0.352 2.563", "H 1.325 0.398 1.901", "H 1.526 -0.789 -1.131", "H 0.829 -2.129 -0.806"], "intermediate 2": ["F -0.164 -0.958 -2.338", "Si -0.763 -0.474 -0.834", "F -1.188 0.109 0.688", "F 0.090 -1.761 -0.095", "C -1.591 1.122 -1.712", "F -0.832 1.660 -2.724", "F -1.828 2.185 -0.876", "F -2.807 0.879 -2.302", "F -2.154 -1.399 -0.977", "O 0.813 0.599 -0.667", "O 1.931 0.820 1.652", "O 1.234 -1.705 2.368", "H 1.519 0.382 -1.297", "H 1.240 0.705 0.255", "H 0.736 -1.808 1.527", "H 1.703 -0.053 2.066", "H 1.493 1.490 2.199", "H 0.570 -1.795 3.068"], "saddle 2": ["F 1.814 -0.572 1.719", "Si 1.440 0.304 0.406", "F 2.746 0.143 -0.583", "F 2.013 1.766 0.922", "C 0.353 1.919 -1.656", "F 1.370 2.842 -1.881", "F -0.797 2.675 -1.952", "F 0.445 1.088 -2.770", "F 0.686 -0.921 -0.446", "O -0.194 0.915 0.847", "O -0.959 -3.004 0.400", "O -2.137 -0.699 1.245", "H -0.281 1.417 -0.050", "H -0.977 0.249 0.956", "H -0.592 -3.547 1.115", "H -0.208 -2.469 0.078", "H -1.825 -1.601 0.974", "H -2.898 -0.504 0.676"], "the products' complex": ["F 1.478 -2.502 1.714", "Si 1.727 -1.349 0.576", "F 1.911 -1.858 -0.973", "F 3.392 -1.483 0.812", "C -0.466 0.599 -2.210", "F 0.636 1.371 -2.235", "F -0.487 -0.121 -3.348", "F -1.537 1.413 -2.221", "F 0.019 -1.343 0.299", "O -0.447 1.887 1.013", "O 1.762 0.250 0.956", "O -2.356 -0.101 0.801", "H -0.480 2.333 1.873", "H -0.469 -0.056 -1.330", "H 0.919 0.764 0.953", "H -1.229 1.285 1.007", "H -1.592 -0.703 0.688", "H -2.782 -0.386 1.624"]}, "run_times": ["search by a learned potential (OrbMol-v2) plus a model of solvation, 2 runs (10 to 18 atoms): 170 to 1,100 s each on 16 vCPUs (AMD EPYC, Intel Xeon).", "convergence of saddles, with the descents to their ends, by B3LYP-D4 in C-PCM water, in PySCF, 12 runs (18 atoms): 221 to 996 s each on 8 vCPUs (AMD EPYC, Intel Xeon).", "relaxation of the lowest candidates by B3LYP-D4 in C-PCM water, in PySCF, 4 runs (18 atoms): 239 to 468 s each on 8 vCPUs (AMD EPYC, Intel Xeon).", "vibrations by B3LYP-D4 in C-PCM water, in PySCF, 7 runs (18 atoms): 340 to 536 s each on 16 vCPUs (AMD EPYC, Intel Xeon).", "def2-TZVPD single points in PySCF, in four functionals in SMD water, and in ωB97M-V also in C-PCM and a vacuum, 15 runs (2 to 18 atoms): 11 to 702 s each on 4 vCPUs (AMD EPYC, Intel Xeon).", "search by a learned potential (OrbMol-v2) plus a model of solvation, 4 runs (2 to 8 atoms): 11 to 22 s each on 4 vCPUs (AMD EPYC, Intel Xeon).", "relaxation of the lowest candidates by B3LYP-D4 in C-PCM water, in PySCF, 5 runs (2 to 10 atoms): 12 to 149 s each on 4 vCPUs (AMD EPYC, Intel Xeon).", "vibrations by B3LYP-D4 in C-PCM water, in PySCF, 5 runs (2 to 10 atoms): 7 to 110 s each on 4 vCPUs (AMD EPYC, Intel Xeon).", "ωB97M-V/def2-QZVPPD single point in SMD water, in PySCF, 7 runs (18 atoms): 181 to 268 s each on 8 vCPUs (AMD EPYC, Intel Xeon).", "ωB97M-V/def2-QZVPPD single point in SMD water, in PySCF, 2 runs (8 to 10 atoms): 50 to 76 s each on 4 vCPUs (AMD EPYC)."]}